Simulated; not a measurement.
{"material": "amorphous SiO₂/largely crystalline HfO₂ with an oxide layer of 50% W and 50% Yb, at 10.9×10¹⁴ cations/cm²", "family": "thinner and thicker dipole layers between amorphous silica and largely crystalline hafnia", "design": {"dopant": "Yb", "codopant": "W", "share": 50, "cations": 12}, "added_cations_1e14_per_cm2": {"W": 5.44, "Yb": 5.44}, "method": "Learned potentials made this structure. NEP89 quenched the two films, and PET-MAD relaxed them, and then, with every mass set to 25 u, melted the middle of the stack at 5000 K, held it at 3200 K for 4.5 ps, cooled it to 1400 K in 9 ps and then to 100 K, and relaxed it. r²SCAN in VASP at 420 eV (PAW, Γ point, dipole correction) then relaxed it for up to 12 steps, towards 0.12 eV/Å. Atoms tagged 0 stayed where the potentials put them, and those tagged 2 moved as one body. A threshold shift is the vacuum step of a blank, which is the same stack with a layer of HfO₂, less this stack's. The learned potential is poor for open 4f shells, so it melted Lu in place of Yb, and only the DFT relaxation tells the two apart. There Yb is trivalent, with its 4f electrons held in the core, so their levels are left out of the gap. Our DFT code has no PAW file of Eu, Gd or Yb with 4f in the core, so VASP calculated these cells. The undoped ones are our DFT code's. The blank's layer has as many cations as this one. What HSE06 adds to the blank is taken from a blank with eight. No cell was tested for whether bonds still join the silica to the hafnia.", "check_against_measurements": "At this dose the method failed its check. With La, Al and Y, mean shifts from the blank were 0.37 V off, where predicting no shift gives 0.29, though the three came out in the measured order. From the stack with no layer, which wasn't the check's zero, they were 0.20 V off. The measured values were interpolated or scaled from other doses, and the other elements and quantities are unchecked at this one. No measured shift was compared for W. No measured shift was compared for Yb.", "limits": "There is no silicon channel, gate metal or fixed charge, and the layer was put at the interface by hand. The potentials have no explicit long-range electrostatics. PET-MAD's energies favour large dipoles more than r²SCAN's do, so it probably exaggerates differences between layers. The slab's free faces can set its gap. The melt's height is fixed by an assumed volume for each oxide, which the added thickness mostly repeats.", "note": "This is one small glass. Its step scatters from glass to glass by 0.6 to 1.2 V, depending on the layer, so only the mean of many is a prediction. A state's shares are of its weight inside VASP's PAW spheres, and another division would give other shares.", "zero_of_the_shifts": "The blank only adds HfO₂ to HfO₂, which should shift nothing, yet its vacuum step lies 0.41 ± 0.05 V from that of the stack with no layer, for an unknown cause. So the zero of these shifts is unsure by about that much, and those from the blank were mostly more negative than the measured ones. This layer's mean shift is negative from the blank and positive from the stack with no layer, so the calculation doesn't show which way it moves a threshold.", "threshold_shift_of_all_cells_V": {"mean": -0.281, "standard_error": 0.092, "cells": 128, "mean_from_the_stack_with_no_layer": 0.129}, "r2SCAN": {"vacuum_step_hafnia_less_silica_eV": -1.86, "slab_gap_eV": 1.798, "highest_filled_state_shares": {"O": 0.97, "Si": 0.01, "Hf": 0.0, "W": 0.0, "Yb": 0.01}, "lowest_empty_state_shares": {"O": 0.21, "Si": 0.01, "Hf": 0.04, "W": 0.73, "Yb": 0.01}, "threshold_shift_V": 1.16, "largest_force_left_eV_per_angstrom": 0.398, "dopants": {"W": {"effective_coordination_number": 4.7, "oxygen_bond_angstrom": 1.852, "share_of_its_oxygens_on_Si": 0.15, "share_of_its_oxygens_on_Hf": 0.52}, "Yb": {"effective_coordination_number": 5.18, "oxygen_bond_angstrom": 2.189, "share_of_its_oxygens_on_Si": 0.5, "share_of_its_oxygens_on_Hf": 0.54}}, "Si_O_Si_bridges": 38, "oxygens_on_one_Si": 20, "O_O_bonds": 0}, "structure_from_the_learned_potentials": {"cell_angstrom": [10.5, 10.5, 32.0], "elements": "O O O O O O Si Si O Si Si O Si Si O O O Si O O O O O Si O Si O O O O O O Si O O Si Si Si O Si O O O O Si O O O Si O O Si Si Si O Si O O O Si O Si O O O Si O O O Si O O O Hf O Hf O O Hf O O O O O Hf Hf O O O O O O Hf O Hf O O O O Hf O O O O O O Hf Hf Hf Hf O O Hf O O O Hf Hf O O O Hf O O O Hf Hf Hf O Hf O O O Hf Hf O O Hf O O O O O Hf W Yb O O W O O O W W O O O O O O O Yb O O Yb O O O O W O O O O O O W O O O Yb Yb Yb", "tags": "010010110101110000001111100001100101110110010101000011100010001111111111211221122212122212112112111122211112121122222122212122222121121112112111111111111111111111111111111111111111111", "positions_angstrom": [[6.141, 8.973, 7.52], [0.808, 5.584, 12.169], [9.391, 1.949, 9.28], [10.166, 5.298, 6.474], [1.038, 7.6, 9.884], [6.963, 2.756, 8.632], [8.341, 3.171, 9.406], [0.707, 10.254, 13.706], [1.742, 6.793, 5.702], [4.319, 8.583, 10.634], [8.683, 5.002, 7.08], [8.867, 10.479, 11.316], [7.167, 4.107, 12.032], [2.783, 8.938, 15.49], [5.403, 3.307, 6.674], [3.148, 7.397, 7.878], [1.824, 9.548, 8.203], [3.17, 6.574, 6.474], [3.683, 3.306, 8.652], [4.172, 9.455, 9.269], [5.047, 9.508, 11.773], [6.463, 9.242, 16.965], [7.824, 8.615, 12.812], [2.676, 3.801, 9.906], [5.239, 7.243, 10.32], [0.199, 6.823, 6.224], [8.494, 9.266, 6.796], [4.538, 7.1, 5.745], [6.724, 8.22, 5.224], [2.64, 2.649, 11.085], [1.2, 3.193, 13.243], [7.877, 6.436, 6.858], [0.592, 8.653, 8.79], [1.274, 4.43, 9.565], [10.077, 9.801, 9.273], [9.032, 0.381, 9.761], [9.114, 8.911, 11.864], [4.78, 8.863, 13.239], [7.638, 0.006, 9.034], [7.432, 8.996, 14.303], [5.882, 9.397, 14.272], [3.407, 5.007, 6.725], [8.854, 4.558, 8.653], [9.162, 7.652, 10.906], [5.357, 8.448, 6.163], [6.511, 2.983, 13.004], [4.016, 9.436, 6.505], [3.6, 2.026, 13.507], [8.147, 7.855, 6.014], [7.968, 3.675, 6.394], [6.979, 1.038, 6.687], [7.304, 10.127, 7.507], [2.271, 2.134, 12.596], [5.112, 5.662, 10.116], [4.867, 7.228, 13.193], [4.506, 4.257, 7.641], [0.11, 7.644, 7.626], [5.345, 5.358, 8.554], [3.426, 9.226, 14.02], [3.329, 9.028, 7.953], [9.567, 7.525, 5.246], [6.842, 2.643, 7.022], [8.256, 3.491, 10.975], [5.575, 0.774, 18.243], [3.024, 8.049, 11.401], [6.45, 0.397, 16.889], [3.595, 5.119, 10.594], [1.311, 9.494, 15.058], [6.056, 4.767, 11.029], [0.809, 4.73, 13.536], [10.407, 9.124, 12.882], [1.581, 0.656, 12.679], [10.33, 3.739, 26.774], [4.833, 1.12, 22.62], [8.224, 7.021, 21.2], [10.328, 10.43, 25.248], [5.078, 9.311, 24.961], [4.706, 3.538, 19.23], [3.029, 4.712, 19.688], [5.077, 6.589, 24.762], [5.079, 4.06, 24.952], [6.826, 3.74, 26.771], [2.263, 3.459, 16.117], [8.578, 9.315, 24.955], [4.936, 4.364, 22.58], [6.828, 5.178, 25.242], [10.33, 6.546, 26.713], [10.326, 1.296, 26.725], [7.974, 1.904, 20.559], [1.577, 9.31, 24.957], [2.96, 8.15, 22.418], [3.141, 5.198, 23.177], [1.577, 7.837, 26.345], [3.57, 2.686, 22.993], [5.172, 2.683, 14.43], [8.579, 4.065, 24.959], [4.633, 0.661, 20.649], [4.829, 3.637, 16.258], [0.02, 10.438, 23.067], [4.329, 7.6, 20.869], [5.086, 1.339, 24.764], [8.578, 6.592, 24.759], [3.325, 8.986, 26.776], [6.787, 0.585, 23.099], [3.075, 0.039, 23.1], [5.88, 8.015, 19.542], [8.013, 7.808, 17.248], [1.578, 2.591, 26.35], [5.795, 4.688, 17.64], [5.077, 7.839, 26.348], [2.385, 6.376, 20.624], [5.774, 2.759, 21.741], [10.33, 5.176, 25.242], [3.328, 6.543, 26.717], [1.582, 6.587, 24.759], [10.326, 8.987, 26.772], [3.328, 10.424, 25.247], [8.685, 1.034, 22.44], [6.827, 6.546, 26.716], [6.828, 8.988, 26.774], [8.579, 1.344, 24.764], [1.48, 3.174, 22.859], [1.58, 4.058, 24.955], [4.755, 5.573, 20.988], [3.329, 3.737, 26.772], [3.329, 5.176, 25.242], [8.577, 7.842, 26.344], [5.08, 2.592, 26.346], [3.33, 1.295, 26.717], [5.931, 2.073, 19.806], [1.574, 1.338, 24.767], [5.924, 8.49, 21.885], [3.493, 8.458, 19.285], [6.828, 10.43, 25.249], [3.49, 5.267, 15.687], [10.213, 2.386, 22.521], [8.204, 10.22, 14.944], [8.578, 2.592, 26.351], [9.978, 4.836, 14.48], [7.121, 3.258, 18.575], [6.832, 1.297, 26.724], [0.224, 5.093, 23.062], [0.462, 1.016, 17.112], [1.695, 6.477, 22.484], [1.555, 9.575, 22.365], [6.36, 6.077, 14.184], [7.603, 7.623, 15.175], [8.068, 0.913, 17.154], [9.225, 4.776, 16.182], [3.947, 5.665, 18.026], [6.916, 6.348, 17.94], [0.464, 8.049, 22.298], [8.862, 3.341, 19.47], [9.56, 0.272, 16.214], [5.898, 1.221, 15.637], [2.528, 1.862, 18.38], [8.343, 9.843, 21.395], [10.34, 2.458, 19.112], [7.49, 4.525, 15.879], [9.552, 6.471, 16.628], [8.247, 8.68, 19.047], [10.389, 6.002, 10.306], [10.304, 0.84, 14.563], [9.69, 9.132, 16.798], [3.006, 6.283, 12.402], [6.744, 5.004, 23.146], [2.006, 5.541, 14.296], [1.699, 10.176, 20.759], [10.152, 3.21, 16.465], [1.322, 2.817, 17.481], [4.497, 4.723, 13.991], [3.473, 9.665, 16.788], [2.997, 7.372, 15.935], [9.104, 4.601, 18.169], [2.014, 3.685, 21.076], [9.038, 4.393, 20.864], [7.381, 8.47, 20.671], [5.292, 6.186, 16.059], [7.783, 5.275, 12.9], [1.456, 4.366, 18.418], [3.469, 0.006, 18.848], [4.684, 7.793, 17.506], [8.646, 5.576, 22.568]]}, "structure_after_r2SCAN": {"cell_angstrom": [10.5, 10.5, 32.0], "elements": "O O O O O O Si Si O Si Si O Si Si O O O Si O O O O O Si O Si O O O O O O Si O O Si Si Si O Si O O O O Si O O O Si O O Si Si Si O Si O O O Si O Si O O O Si O O O Si O O O Hf O Hf O O Hf O O O O O Hf Hf O O O O O O Hf O Hf O O O O Hf O O O O O O Hf Hf Hf Hf O O Hf O O O Hf Hf O O O Hf O O O Hf Hf Hf O Hf O O O Hf Hf O O Hf O O O O O Hf W Yb O O W O O O W W O O O O O O O Yb O O Yb O O O O W O O O O O O W O O O Yb Yb Yb", "tags": "010010110101110000001111100001100101110110010101000011100010001111111111211221122212122212112112111122211112121122222122212122222121121112112111111111111111111111111111111111111111111", "positions_angstrom": [[6.141, 8.973, 7.52], [1.062, 5.833, 12.209], [9.391, 1.949, 9.28], [10.166, 5.298, 6.474], [1.106, 7.63, 9.88], [6.963, 2.756, 8.632], [8.339, 3.183, 9.423], [0.813, 10.591, 13.822], [1.742, 6.793, 5.702], [4.345, 8.707, 10.684], [8.683, 5.002, 7.08], [8.909, 10.552, 11.335], [7.2, 4.253, 12.073], [2.951, 9.406, 15.568], [5.403, 3.307, 6.674], [3.148, 7.397, 7.878], [1.824, 9.548, 8.203], [3.17, 6.574, 6.474], [3.683, 3.306, 8.652], [4.172, 9.455, 9.269], [5.109, 9.71, 11.73], [6.594, 9.82, 17.21], [8.003, 8.815, 13.056], [2.722, 3.874, 9.936], [5.213, 7.298, 10.428], [0.199, 6.823, 6.224], [8.494, 9.266, 6.796], [4.538, 7.1, 5.745], [6.724, 8.22, 5.224], [2.742, 2.833, 11.212], [1.331, 3.536, 13.407], [7.877, 6.436, 6.858], [0.592, 8.653, 8.79], [1.29, 4.464, 9.629], [10.077, 9.801, 9.273], [9.036, 0.385, 9.76], [9.247, 9.071, 12.026], [4.909, 9.26, 13.278], [7.638, 0.006, 9.034], [7.526, 9.463, 14.436], [6.036, 9.968, 14.182], [3.407, 5.007, 6.725], [8.854, 4.558, 8.653], [9.322, 7.754, 11.159], [5.357, 8.448, 6.163], [6.555, 3.173, 13.099], [4.016, 9.436, 6.505], [3.687, 2.432, 13.71], [8.147, 7.855, 6.014], [7.968, 3.675, 6.394], [6.979, 1.038, 6.687], [7.304, 10.127, 7.507], [2.382, 2.45, 12.754], [5.137, 5.726, 10.102], [5.015, 7.629, 13.359], [4.506, 4.257, 7.641], [0.11, 7.644, 7.626], [5.345, 5.358, 8.554], [3.586, 9.675, 14.095], [3.329, 9.028, 7.953], [9.567, 7.525, 5.246], [6.842, 2.643, 7.022], [8.237, 3.559, 10.991], [5.804, 1.432, 18.449], [3.069, 8.226, 11.517], [6.633, 0.969, 17.085], [3.626, 5.209, 10.572], [1.443, 9.887, 15.183], [6.082, 4.878, 11.058], [0.997, 5.1, 13.631], [10.52, 9.451, 13.019], [1.712, 0.974, 12.816], [10.358, 4.524, 26.954], [4.864, 1.799, 22.762], [8.207, 7.859, 21.73], [10.356, 11.215, 25.429], [5.106, 10.096, 25.141], [4.793, 4.213, 19.42], [3.142, 5.437, 19.853], [5.106, 7.374, 24.942], [5.107, 4.845, 25.132], [6.854, 4.525, 26.951], [2.432, 4.039, 16.322], [8.606, 10.1, 25.136], [4.962, 5.048, 22.796], [6.856, 5.963, 25.422], [10.359, 7.331, 26.894], [10.354, 2.081, 26.906], [8.063, 2.73, 20.795], [1.605, 10.095, 25.137], [3.001, 8.782, 22.604], [3.19, 5.942, 23.393], [1.605, 8.622, 26.526], [3.575, 3.38, 23.139], [5.274, 3.106, 14.58], [8.607, 4.85, 25.14], [4.669, 1.439, 20.776], [4.987, 4.159, 16.408], [0.022, 11.134, 23.255], [4.395, 8.311, 21.008], [5.114, 2.124, 24.945], [8.606, 7.377, 24.939], [3.353, 9.771, 26.956], [6.835, 1.334, 23.29], [3.134, 0.723, 23.288], [6.029, 8.316, 19.796], [8.171, 8.379, 17.401], [1.606, 3.376, 26.53], [5.889, 5.286, 17.764], [5.106, 8.624, 26.528], [2.498, 7.176, 20.657], [5.807, 3.457, 21.946], [10.358, 5.961, 25.422], [3.357, 7.328, 26.898], [1.611, 7.372, 24.94], [10.354, 9.772, 26.953], [3.356, 11.209, 25.428], [8.728, 1.755, 22.608], [6.856, 7.331, 26.897], [6.857, 9.773, 26.954], [8.607, 2.129, 24.945], [1.503, 3.917, 23.094], [1.608, 4.843, 25.136], [4.759, 6.24, 21.221], [3.358, 4.522, 26.953], [3.357, 5.961, 25.423], [8.605, 8.627, 26.524], [5.108, 3.377, 26.527], [3.359, 2.08, 26.897], [6.03, 2.799, 20.022], [1.602, 2.122, 24.948], [5.832, 9.528, 21.908], [3.733, 9.192, 19.389], [6.856, 11.215, 25.43], [3.665, 5.765, 15.774], [10.237, 3.135, 22.734], [8.324, 10.642, 15.127], [8.607, 3.377, 26.531], [10.158, 5.35, 14.536], [7.221, 3.933, 18.745], [6.861, 2.082, 26.905], [0.271, 5.816, 23.276], [0.603, 1.609, 17.211], [1.771, 7.097, 22.514], [1.582, 10.206, 22.608], [6.592, 6.509, 14.271], [7.568, 8.151, 15.413], [8.236, 1.49, 17.271], [9.381, 5.363, 16.243], [4.088, 6.293, 18.184], [7.024, 6.937, 17.994], [0.517, 8.665, 22.514], [8.967, 4.078, 19.614], [9.723, 0.792, 16.334], [6.009, 1.705, 15.816], [2.598, 2.452, 18.623], [8.347, 10.656, 21.464], [10.414, 3.114, 19.256], [7.649, 5.073, 15.914], [9.694, 7.078, 16.649], [8.34, 9.192, 19.25], [10.488, 6.08, 10.414], [10.423, 1.228, 14.636], [9.862, 9.682, 17.028], [3.287, 6.447, 12.441], [6.763, 5.705, 23.346], [2.218, 5.921, 14.348], [1.691, 10.772, 20.989], [10.308, 3.808, 16.599], [1.431, 3.428, 17.671], [4.71, 5.131, 14.089], [3.656, 10.177, 16.842], [3.158, 7.852, 16.051], [9.219, 5.252, 18.236], [2.009, 4.688, 21.374], [9.177, 5.253, 20.93], [7.41, 9.178, 20.851], [5.426, 6.663, 16.145], [7.807, 5.458, 12.911], [1.597, 4.993, 18.6], [3.729, 0.689, 18.835], [4.845, 8.323, 17.617], [8.694, 6.172, 22.763]]}, "run_times": ["melt and quench of 2 cells with the learned potential PET-MAD, 64 runs (183 atoms): 2,363 to 5,221 s each on 4 vCPUs (AMD EPYC, Intel Xeon).", "r²SCAN relaxation in VASP, 128 runs (183 atoms): 1,918 to 6,652 s each on 16 vCPUs (AMD EPYC, Intel Xeon).", "HSE06 single point in VASP, 4 runs (183 atoms): 1,917 to 3,871 s each on 16 vCPUs (AMD EPYC)."]}